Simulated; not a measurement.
{"formula": "La2MgN", "space_group": "Imma", "property": "relaxed structure and formation energy", "method": {"name": "r²SCAN+rVV10", "program": "dft"}, "notes": ["A learned potential took the relaxation's first steps, and DFT finished it. No distortion of lower symmetry was looked for, except any that an order of spins or orbitals brings, so the crystal may be unstable against one.", "The hull is built from a list of measured and predicted phases of these elements, in the same method. Most of those were relaxed by a learned potential and then loosely by DFT, which in a few left the potential's cell as it was.", "The states at the Fermi level are averaged over about 0.1 eV.", "A label such as La1 counts that element's sites, in the structure's order.", "The formation energy is relative to double hcp La, hcp Mg and N₂ molecules.", "Our list of phases has no other structure of this formula, so none was compared."], "caution": "Some of these results are doubtful; see the notes after them.", "structure": {"cell": {"a": 5.393, "b": 7.721, "c": 10.614}, "sites": [["La", "4a", 0, 0, 0], ["La", "4e", 0, 0.25, 0.3541], ["Mg", "4e", 0, 0.25, 0.6856], ["N", "4e", 0, 0.25, 0.1389]], "relaxed_in": "r²SCAN+rVV10", "before_relaxation": {"source": "a calculated one from the Alexandria database", "space_group": "Imma", "cell": {"a": 5.425, "b": 7.722, "c": 10.634}, "sites": [["La", "4a", 0, 0, 0], ["La", "4e", 0, 0.25, 0.3534], ["Mg", "4e", 0, 0.25, 0.6838], ["N", "4e", 0, 0.25, 0.1385]]}}, "values": {"formation_energy_eV_per_atom": -0.758, "energy_above_hull_meV_per_atom": 115, "cohesive_energy_eV_per_atom": 4.53, "band_gap_eV": 0.0, "states_at_fermi_level_per_eV_per_atom": 0.84, "unenhanced_sommerfeld_coefficient_mJ_per_K2_per_mol_of_atoms": 1.97, "density_g_per_cm3": 4.75, "volume_Å3_per_atom": 27.62, "magnetic_order": "ferromagnetic", "kind_of_order_is_decided_in_this_method": false, "net_moment_μB_per_formula_unit": 0.21, "dimensions_of_bonding": 3, "is_polar": false, "nearest_neighbours_Å": {"La–N": 2.28, "Mg–Mg": 3.02}, "neighbours": {"La1": "2 N at 2.43 Å (180° apart), 6 La (4 at 3.66 and 2 at 3.86 Å) and 6 Mg (2 at 3.85 and 4 at 3.86 Å)", "La2": "3 N (1 at 2.28 and 2 at 2.70 Å), 6 La (2 at 3.49 and 4 at 3.66 Å) and 3 Mg (1 at 3.52 and 2 at 3.88 Å)", "Mg": "2 Mg at 3.02 Å (126° apart) and 9 La at 3.52 to 3.88 Å", "N": "5 La (1 at 2.28, 2 at 2.43 and 2 at 2.70 Å) [NLa₅ trigonal bipyramid]"}, "lowest_mixture_of_other_formulas": [{"formula": "La3MgN", "space_group": "Pm-3m", "share_of_atoms": 0.398, "formation_energy_eV_per_atom": -0.729, "structure_is_from": "Alexandria"}, {"formula": "La6N5", "space_group": "C2/m", "share_of_atoms": 0.375, "formation_energy_eV_per_atom": -1.466, "structure_is_from": "Alexandria"}, {"formula": "LaMg3", "space_group": "Fm-3m", "share_of_atoms": 0.227, "formation_energy_eV_per_atom": -0.147, "structure_is_from": "the Materials Project"}], "energy_above_that_mixture_meV_per_atom": 115}, "notes_on_the_results": {"notes": ["Through its 2 N, La1 shares corners with 8 La (La–N–La 91 to 127°). Through its 3 N, La2 shares edges with 2 La, and corners with 8 La (La–N–La 91 to 177°). That count leaves out Mg.", "The magnetic order is undecided, since the lowest states are too close to rank with confidence. DFT often gives a metal weak moments that the real one lacks, so this one's may not be real."], "on_the_method": {"known_error": "On compounds with a large volume per atom in our tests, it missed measured formation enthalpies by 0.06 eV per atom and volumes by 1.7% on average. Its competing phases and elements may have used any of our builds. Put on one zero, their energies agreed within 0.13 meV per atom in nine of ten, but about one magnetic run in fifty ended in another state."}}, "run_times": {"relaxation_and_ground_state": ["The learned potential PET-MAD, first guess at the structure, which DFT may not use (8 atoms): 16 s on 4 vCPUs (AMD EPYC).", "r²SCAN+rVV10 single point, 4 runs (8 atoms): from 14 s (160 k-points, light settings) to 34 s (160 k-points, spin-polarised, light settings) on 4 vCPUs (Intel Xeon), summing to 93 s.", "r²SCAN+rVV10 single point, 8 runs: from 11 s (8 atoms, 192 k-points, spin-polarised, light settings) to 37 s (8 atoms, 540 k-points, spin-polarised) on 16 vCPUs (Intel Xeon), summing to 2.4 min.", "r²SCAN+rVV10 relaxation, 2 runs (8 atoms, 192 k-points, spin-polarised, 6 steps): 21 to 27 s each on 16 vCPUs (Intel Xeon).", "r²SCAN+rVV10 single point with band energies (8 atoms, 540 k-points, bands at 188 k-points, spin-polarised): 62 s on 16 vCPUs (Intel Xeon).", "Together these used 76 vCPU-minutes."]}}